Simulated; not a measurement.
{"formula": "Ba7In2P2", "space_group": "Cmmm", "property": "orbital make-up of the electronic states", "method": {"name": "r²SCAN, with Löwdin's projections of the states", "program": "our DFT code", "known_error": "In our tests on 61 crystals, our DFT code and VASP agreed within 0.05 eV on a centre and 1 point on a share nine times in ten, but another choice of orbitals often changes a share by 10 to 60% of itself, and typically moves a centre by 0.1 eV, or by 0.3 for an early metal's d and 0.7 for a metal's p."}, "notes": ["Our DFT code projects the states on free atoms' orbitals, made orthogonal by Löwdin's method, and our own script averages over energy, so counts and shares are approximate.", "A shell's centre is the mean energy of the middle 80% of its filled states, over all its element's atoms, and its marks are the means around their 10% and 90% points. Its count includes its share of the bonds, so a formally empty shell has one too.", "Energies are from the Fermi level, and states are counted down to −17 eV. A shell may have gaps between its marks, so its centre is a mean and needn't be a level. Weight in a distant band can pull a mark far out, and the centre too.", "Densities of states are of both spins, and are converged to about 5%, except beside narrow peaks and in dips. Those at the Fermi level are averaged over about 0.1 eV, so beside a steep edge they take in its tail.", "The rest of the states lies in shells that aren't named, such as most elements' outer s, or in no orbital, as between the atoms. Most metals' empty p shells aren't projected on, so their neighbours' counts and shares take in part of that weight.", "The empty d shell of Ba is projected on for the shares, and not for the counts.", "The d shell of Ba is wide enough to take in part of the neighbours' states, so its weight at the Fermi level can be too high.", "These states are calculated without spin–orbit coupling, which would split Ba 5p and In 5p."], "caution": "The crystal's structure or ground state is in some doubt; see the notes after the results.", "structure": {"cell": {"a": 9.316, "b": 12.511, "c": 7.983}, "sites": [["Ba", "2a", 0, 0, 0], ["Ba", "4l", 0, 0.5, 0.2421], ["Ba", "8m", 0.25, 0.25, 0.2627], ["In", "4h", 0.1543, 0, 0.5], ["P", "4i", 0, 0.2863, 0]], "relaxed_in": "r²SCAN", "starting_structure": "a calculated one from the Alexandria database"}, "values": {"filled_shells": {"Ba 5p": {"electrons_per_atom": 6.0, "centre_eV": -14.49, "lower_mark_eV": -14.9, "upper_mark_eV": -14.1}, "In 5s": {"electrons_per_atom": 1.5, "centre_eV": -5.1, "lower_mark_eV": -6.0, "upper_mark_eV": -3.7}, "In 5p": {"electrons_per_atom": 3.0, "centre_eV": -1.1, "lower_mark_eV": -4.2, "upper_mark_eV": -0.3}, "P 3p": {"electrons_per_atom": 5.0, "centre_eV": -2.24, "lower_mark_eV": -2.8, "upper_mark_eV": -1.7}}, "states_at_the_fermi_level_per_eV_per_atom": 0.49, "mean_states_per_eV_per_atom_in_ranges_from_the_fermi_level": {"−1.5 to 0 eV": 0.59, "−0.3 to 0 eV": 0.56, "0 to 0.3 eV": 0.58, "0 to 1.5 eV": 0.93}, "shares_at_the_fermi_level_percent": {"Ba 5d": 63, "In 5p": 23, "P 3p": 3, "In 5s": 1, "the rest": 10}, "states_at_the_fermi_level_per_eV_per_atom_of_its_element": {"Ba 5d": 0.49, "In 5s": 0.015, "In 5p": 0.61, "P 3p": 0.089}}, "ground_state": {"method": "r²SCAN", "program": "our DFT code", "energy_above_hull_meV_per_atom": 65, "magnetic_order": "ferromagnetic", "kind_of_order_is_decided_in_this_method": false}, "notes_on_the_results": {"notes": ["Within 1.5 eV of the Fermi level the density of states, per eV and atom and averaged over about 0.1 eV, is highest (1.27) at +1.00 eV. Within 1.5 eV of the Fermi level it is lowest (0.19) at the lower end of that range.", "The remaining notes are on the crystal's structure and ground state.", "DFT often gives a metal weak moments that the real one lacks, so this one's may not be real."]}, "run_times": {"this_property": ["Our DFT code, r²SCAN single point with density of states, 4 runs (11 atoms, 9×9×9 k-mesh for the density of states, spin-polarised): from 93 s (5×5×5 k-mesh) to 2.5 min (7×7×7 k-mesh) on 16 vCPUs (AMD EPYC), summing to 8.3 min.", "Of these, the runs added for the analysis of the shells (methods run: r²SCAN) used 64 vCPU-minutes.", "Of these, the runs added for the analysis of the Fermi level (methods run: r²SCAN) used 69 vCPU-minutes.", "A calculation may also rest on runs that weren't added for it."]}}